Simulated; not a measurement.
{"formula": "ZrO2", "space_group": "P2_1/c", "property": "point defect", "of": {"defect": "interstitial H"}, "method": {"name": "HSE06 supercell at one k-point, with the atoms relaxed from where r²SCAN left them after a search in PBEsol, and corrected for its size, with r²SCAN's changes of energy in a larger supercell of 144 atoms", "program": "VASP 6.6.1, with our DFT code for the band gap and the permittivities, and pydefect 0.10.1 for the correction", "known_error": "Hydrogen's levels were 0.09 eV from measured ones on average in eight semiconductors, though in wide gaps it came out deep where a shallow state is also seen; those tests had no larger supercell and no relaxation in the hybrid."}, "notes": ["Charges from +1 to −1 were calculated, in a supercell of 72 atoms whose images lie 9.6 Å apart. There, at one mean-value k-point, away from Γ, VASP relaxed 19 defect structures with PBEsol, and then, with r²SCAN, the best at each charge that the defect held. A relaxation stops, often at its first step in the second functional, once it is predicted to gain under 4 meV more in the first or 8 meV in the second, and that gain is counted. One that runs out of steps may have up to 50 meV left. The size correction (after Kumagai and Oba) uses a static permittivity of 17 to 23 by axis.", "Only its likeliest places were calculated, so a lower one may have been missed. Only the nearest neighbours are listed, so longer bonds may be left out.", "The remaining notes are on the crystal's structure and ground state.", "The gap in r²SCAN is typically 20 to 30% too narrow, by our tests."], "caution": "Some of these results are doubtful; see the notes after them.", "values": {"host_band_gap_eV": 5.26, "stable_charges": [1, -1], "transition_levels": [{"charges": "+1/-1", "above_valence_band_eV": 4.02, "below_conduction_band_eV": 1.23}]}, "structure": {"cell": {"a": 5.154, "b": 5.225, "c": 5.332, "beta": 99.41}, "sites": [["Zr", "4e", 0.2239, 0.0422, 0.2903], ["O", "4e", 0.0503, 0.7427, 0.5222], ["O", "4e", 0.4313, 0.1674, 0.6551]], "relaxed_in": "r²SCAN", "starting_structure": "a measured one from the Crystallography Open Database"}, "ground_state": {"method": "r²SCAN", "program": "our DFT code", "energy_above_hull_meV_per_atom": 0, "magnetic_order": "none"}, "notes_on_the_results": {"notes": ["VASP then relaxed the perfect cell and three of the defect's structures in HSE06, on the same lattice. The perfect cell's atoms moved by up to 0.01 Å, which gained 0.03 eV, and the defect's structures were given the same moves beforehand. The valence-band top is the perfect cell's highest level, moved by r²SCAN's step from its k-point to the true top. The gap of 5.26 eV is HSE06's by our DFT code on r²SCAN's structure, plus the 0.05 eV by which relaxing widened it at the cell's k-point.", "With r²SCAN, VASP also relaxed the states that are stable or nearly so in a larger supercell, of 144 atoms whose images lie 12.5 Å apart, and corrected them likewise. That changed their energies by 0.00 eV at +1 and 0.00 eV at −1. HSE06 wasn't run in that cell, and its energies at those charges are given the same changes.", "As the Fermi level rises through the gap, the defect's charge goes from +1 to −1. (+1/−1) lies 4.02 eV above the valence-band top and 1.23 eV below the conduction-band bottom. It takes more than one electron at once (negative U), and there the charge 0 lies 1.01 eV higher.", "Counting from the valence-band top, the study from r²SCAN's energies, in HSE06's gap of 5.21 eV on r²SCAN's structure, has (+1/−1) at 3.91 eV.", "At a charge of +1, it has 1 O at 0.98 Å. At a charge of −1, it has 3 Zr at 1.98 to 2.30 Å and 4 O at 2.12 to 2.30 Å.", "The defect's own relaxation in HSE06 gained 0.01 eV at +1, 0.02 eV at 0 and 0.01 eV at −1.", "From H₂ gas at 1000 K and 1 bar, whatever else that would form, H⁺ costs −2.03 eV with the Fermi level at the valence-band top.", "HSE06 often makes so wide a gap too narrow, by a few tenths of an eV or, in the widest, by over 2 eV, so levels may lie further from one edge or both than is given, and one just inside the true gap may be missed."]}, "run_times": {"this_property": ["Our DFT code, r²SCAN single point (12 atoms, 72 k-points): 8 s on 4 vCPUs (AMD EPYC).", "Our DFT code, HSE06 single point with band energies (12 atoms, 40 k-points, bands at 5 k-points): 29 s on 16 vCPUs (AMD EPYC).", "Our DFT code, r²SCAN single point with band energies (12 atoms, 126 k-points, bands at 4 k-points): 7 s on 4 vCPUs (AMD EPYC).", "Our DFT code, r²SCAN DFPT Γ-point phonons, permittivity and Born charges with their ground state (12 atoms, 72 k-points, further k-points of its own for the field's response): 28 s on 16 vCPUs (Intel Xeon).", "pydefect, finite-size charge corrections, 30 runs: 2 to 3 s each on 4 vCPUs, summing to 70 s.", "Its runs, timed or not, include those on the perfect crystal, and the semilocal search for the defect's structures."]}}